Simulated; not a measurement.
{"formula": "Li2CrPaSe4", "space_group": "P2/m", "property": "band gap", "method": {"name": "HSE06, without phonons or spin–orbit coupling", "program": "dft", "known_error": "We have no test on such magnets, and in our tests on four magnetic dioxides of actinides HSE06 missed the measured gap by 0.3 eV on average."}, "notes": ["HSE06 can open a false gap in a magnetic chalcogenide, pnictide or intermetallic compound of V, Cr, Fe, Co or Ni that is really a metal, or make a real gap far too wide: in one of our tests three times the measured one.", "HSE06 with spin–orbit coupling isn't set up here for magnets.", "Spin–orbit coupling, which is left out, splits a partly filled f shell, and may change this gap markedly.", "The remaining notes are on the crystal's structure and ground state.", "Few compounds of Pa have been made, so a missing competing phase is likelier than usual.", "A partly filled 5f shell has several states in r²SCAN, and a calculation can end in one that is up to 0.1 eV per atom above the lowest, with another gap and another ranking of the magnetic orders.", "r²SCAN puts the filled 5f levels of protactinium too high and the empty ones too low, which can close a gap, and then makes its magnetic order unreliable.", "Without a U, r²SCAN can turn an insulating sulfide or selenide with moments into a metal, as r²SCAN did GaV₄S₈ in our tests, though most such metals had no gap in HSE06 either.", "r²SCAN can give a metal moments that are too large, or that the real one lacks, and can choose the wrong order.", "r²SCAN puts the magnetic metals Cr, Fe and Co too low in energy beside many of their compounds, so this crystal's energy above the hull may be too high."], "caution": "Some of these results are doubtful; see the notes after them.", "structure": {"cell": {"a": 6.817, "b": 3.89, "c": 6.963, "beta": 109.71}, "sites": [["Li", "1a", 0, 0, 0], ["Li", "1e", 0.5, 0.5, 0], ["Cr", "1f", 0, 0.5, 0.5], ["Pa", "1g", 0.5, 0, 0.5], ["Se", "2m", 0.223, 0, 0.7272], ["Se", "2n", 0.2499, 0.5, 0.2303]], "relaxed_in": "r²SCAN", "starting_structure": "a calculated one from the Alexandria database"}, "values": {"band_gap_eV": 0.9, "gap_type": "direct", "valence_top_at": "Γ", "conduction_bottom_at": "Γ", "least_direct_gap_eV": 0.9, "band_gap_with_spin_orbit_eV": null}, "ground_state": {"method": "r²SCAN", "program": "dft", "energy_above_hull_meV_per_atom": 36, "band_gap_eV": 0.0, "band_gap_with_spin_orbit_eV": 0.0, "magnetic_order": "ferromagnetic", "kind_of_order_is_decided_in_this_method": false}, "notes_on_the_results": {"notes": ["Both edges belong to the majority spin.", "HSE06's state is the lower of two that were found with the d or f orbitals filled differently, by 5 meV per atom.", "The structure was relaxed as a metal's, since r²SCAN leaves it no gap.", "The remaining notes are on the crystal's structure and ground state.", "The ground state's moments on protactinium are the spins alone, without the orbital moments that spin–orbit coupling brings. The real moments on protactinium, and their order, may be quite different, or they may vanish.", "The magnetic order is undecided, since the lowest states are too close to rank with confidence."]}, "run_times": {"this_property": ["HSE06 single point with band energies, 3 runs (8 atoms, 96 k-points, spin-polarised): from 8.0 min to 32 min (both of those: bands at 5 k-points) on 16 vCPUs (Intel Xeon), summing to 63 min.", "PBEsol+U single point, 2 runs (8 atoms, 18 k-points, spin-polarised): 11 to 14 s each on 4 vCPUs (Intel Xeon).", "PBEsol+U search for the lowest filling of the orbitals (8 atoms, 18 k-points, spin-polarised, light settings): 2.2 min on 4 vCPUs (Intel Xeon).", "Together these used 17 vCPU-hours."]}}